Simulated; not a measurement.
{"formula": "Zr2O(PO4)2", "space_group": "C2/m", "property": "band gap", "method": {"name": "HSE06, without phonons or spin–orbit coupling, but for the values that name the coupling", "program": "dft"}, "notes": ["HSE06's band edges were sought on its k-mesh, at points where the ground state's bands lie at or near their edges, and where its own levels pointed to a narrower gap. So a place that symmetry doesn't fix is usually taken from those bands, and is only rough.", "Coordinates of k are in the reciprocal axes of the conventional cell."], "values": {"band_gap_eV": 6.05, "gap_type": "indirect", "valence_top_at": "zone-boundary point k = (1, 0, 0)", "conduction_bottom_at": "near k = (1, 0.45, −0.5)", "least_direct_gap_eV": 6.23, "least_direct_gap_at": "near k = (1, 0.28, −0.5)", "band_gap_with_spin_orbit_eV": 6.05}, "structure": {"cell": {"a": 13.786, "b": 6.624, "c": 10.148, "beta": 131.63}, "sites": [["Zr", "4i", 0.0569, 0, 0.4021], ["Zr", "4i", 0.3157, 0, 0.8643], ["P", "4i", 0.1702, 0, 0.0422], ["P", "4i", 0.4072, 0, 0.6648], ["O", "4i", 0.0341, 0, 0.8576], ["O", "4i", 0.1138, 0, 0.656], ["O", "4i", 0.2673, 0, 0.5972], ["O", "4i", 0.2727, 0, 0.0243], ["O", "4i", 0.4842, 0, 0.8661], ["O", "8j", 0.0701, 0.3116, 0.3953], ["O", "8j", 0.1851, 0.1892, 0.1409]], "relaxed_in": "r²SCAN", "starting_structure": "a calculated one from the Materials Project"}, "ground_state": {"method": "r²SCAN", "program": "dft", "energy_above_hull_meV_per_atom": 0, "band_gap_eV": 4.88, "magnetic_order": "none"}, "notes_on_the_results": {"notes": ["Spin–orbit coupling doesn't change the gap in r²SCAN on this structure, and so is taken not to change HSE06's."], "on_the_method": {"known_error": "In our tests on 19 crystals other than halides to which it gave over 6 eV, HSE06 missed the measured gap, mostly an edge of absorption, by 0.65 eV on average, and was usually too narrow."}}, "run_times": {"this_property": ["HSE06 single point with band energies (26 atoms, 18 k-points, bands at 3 k-points): 23 s on 16 vCPUs (AMD EPYC).", "r²SCAN+SOC single point with band energies (26 atoms, 36 k-points, with a search for the band edges over many further k-points): 22 s on 16 vCPUs (AMD EPYC).", "Together these used 12 vCPU-minutes.", "Of these, the runs added for a study of the band edges with spin–orbit coupling (methods run: r²SCAN+SOC) used 5.9 vCPU-minutes.", "A calculation may also rest on runs that weren't added for it."]}}